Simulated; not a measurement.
{"formula": "Ti8In2Sb", "space_group": "C2/m", "property": "relaxed structure and formation energy", "method": {"name": "r²SCAN", "program": "dft", "known_error": "On alloys and other crystals with few anions or none in our tests, it missed measured formation enthalpies by 0.05 eV per atom and volumes by 1.5% on average. Its competing phases and elements may have used any of our builds. Put on one zero, their energies agreed within 0.13 meV per atom in nine of ten, but about one magnetic run in fifty ended in another state."}, "notes": ["A learned potential took the relaxation's first steps, and DFT finished it. No distortion of lower symmetry was looked for, except any that an order of spins or orbitals brings, so the crystal may be unstable against one.", "The values with spin–orbit coupling rest on a further run, with no atom moved and the spins started along c. All the others leave it out.", "The hull is built from a list of measured and predicted phases of these elements, in the same method. Most of those were relaxed by a learned potential and then loosely by DFT, which in a few left the potential's cell as it was.", "In our tests the cohesive energies of 22 transition metals missed by 0.4 eV per atom on average, and a compound carries its elements' errors in proportion.", "The states at the Fermi level are averaged over about 0.1 eV.", "A label such as Ti1 counts that element's sites, in the structure's order.", "The formation energy is relative to ω-Ti (lower in r²SCAN than its usual form), tetragonal In and rhombohedral Sb.", "Our list of phases has no other structure of this formula, so none was compared.", "r²SCAN can give a metal moments that are too large, or that the real one lacks, and can choose the wrong order."], "structure": {"cell": {"a": 15.307, "b": 3.966, "c": 6.928, "beta": 107.07}, "sites": [["Ti", "4i", 0.0815, 0, 0.4428], ["Ti", "4i", 0.183, 0, 0.9293], ["Ti", "4i", 0.3687, 0, 0.8143], ["Ti", "4i", 0.449, 0, 0.2747], ["In", "4i", 0.2755, 0, 0.359], ["Sb", "2a", 0, 0, 0]], "relaxed_in": "r²SCAN", "before_relaxation": {"source": "a calculated one from the Alexandria database", "space_group": "C2/m", "cell": {"a": 15.214, "b": 3.997, "c": 6.895, "beta": 107.02}, "sites": [["Ti", "4i", 0.0799, 0, 0.4425], ["Ti", "4i", 0.1815, 0, 0.928], ["Ti", "4i", 0.3701, 0, 0.8168], ["Ti", "4i", 0.4489, 0, 0.2695], ["In", "4i", 0.2755, 0, 0.3589], ["Sb", "2a", 0, 0, 0]]}}, "values": {"formation_energy_eV_per_atom": -0.261, "energy_above_hull_meV_per_atom": 33, "cohesive_energy_eV_per_atom": 4.34, "band_gap_eV": 0.0, "states_at_fermi_level_per_eV_per_atom": 0.5, "unenhanced_sommerfeld_coefficient_mJ_per_K2_per_mol_of_atoms": 1.18, "density_g_per_cm3": 6.06, "volume_Å3_per_atom": 18.28, "magnetic_order": "antiferromagnetic", "kind_of_order_is_decided_in_this_method": true, "net_moment_μB_per_formula_unit": 0.0, "formation_energy_with_spin_orbit_eV_per_atom": -0.263, "band_gap_with_spin_orbit_eV": 0.0, "states_at_fermi_level_with_spin_orbit_per_eV_per_atom": 0.5, "dimensions_of_bonding": 3, "is_polar": false, "nearest_neighbours_Å": {"Ti–Ti": 2.81, "Ti–Sb": 2.85, "Ti–In": 2.88}, "neighbours": {"Ti1": "8 Ti (7 at 2.83 to 2.92 and 1 at 3.27 Å), 1 Sb at 2.95 Å and 3 In (2 at 2.97 and 1 at 3.19 Å) [cuboctahedron]", "Ti2": "8 Ti at 2.81 to 3.27 Å, 3 In (1 at 2.90 and 2 at 3.01 Å) and 1 Sb at 2.98 Å [cuboctahedron]", "Ti3": "2 Sb at 2.85 Å, 7 Ti at 2.91 to 3.17 Å and 3 In (2 at 2.95 and 1 at 3.06 Å) [cuboctahedron]", "Ti4": "9 Ti at 2.83 to 3.06 Å, 1 In at 2.88 Å and 2 Sb at 3.01 Å [cuboctahedron]", "In": "10 Ti at 2.88 to 3.19 Å and 2 In at 3.04 Å [cuboctahedron]", "Sb": "12 Ti at 2.85 to 3.01 Å [cuboctahedron]"}, "shortest_distances_of_other_pairs_Å": {"Sb–Sb": 3.97}, "lowest_mixture_of_other_formulas": [{"formula": "Ti3In", "space_group": "I4/mmm", "share_of_atoms": 0.364, "formation_energy_eV_per_atom": -0.197, "structure_is_from": "the Materials Project"}, {"formula": "Ti3Sb", "space_group": "Pm-3n", "share_of_atoms": 0.364, "formation_energy_eV_per_atom": -0.444, "structure_is_from": "the Materials Project"}, {"formula": "Ti2In", "space_group": "I4/mmm", "share_of_atoms": 0.273, "formation_energy_eV_per_atom": -0.227, "structure_is_from": "OQMD"}], "energy_above_that_mixture_meV_per_atom": 33}, "run_times": {"relaxation_and_ground_state": ["The learned potential PET-MAD, first guess at the structure, which DFT may not use (11 atoms): 12 s on 4 vCPUs (AMD EPYC).", "r²SCAN single point (11 atoms, 48 k-points, spin-polarised): 43 s on 4 vCPUs (AMD EPYC).", "r²SCAN single point, 4 runs (11 atoms, 240 k-points, spin-polarised, light settings): 49 s to 2.1 min each on 16 vCPUs (AMD EPYC), summing to 5.3 min.", "r²SCAN relaxation, 4 runs (spin-polarised): from 41 s (11 atoms, 200 k-points, 7 steps) to 79 s (22 atoms, 100 k-points, 6 steps) on 16 vCPUs (AMD EPYC), summing to 4.0 min.", "r²SCAN single point (11 atoms, 240 k-points, light settings): 17 s on 4 vCPUs (AMD EPYC).", "r²SCAN single point, 54 runs (spin-polarised): from 13 s (11 atoms, 240 k-points, light settings) to 93 s (22 atoms, 120 k-points, light settings) on 16 vCPUs (AMD EPYC), summing to 27 min.", "r²SCAN single point with band energies (22 atoms, 320 k-points, bands at 182 k-points, spin-polarised): 2.2 min on 16 vCPUs (AMD EPYC).", "r²SCAN single point with density of states (22 atoms, 70 k-points, 560-point k-mesh for the density of states, spin-polarised): 61 s on 16 vCPUs (AMD EPYC).", "r²SCAN+SOC single point with density of states (22 atoms, 70 k-points, 560-point k-mesh for the density of states): 4.1 min on 16 vCPUs (AMD EPYC).", "Together these used 12 vCPU-hours."]}}